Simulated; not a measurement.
{"material": "amorphous Si₀.₈In₀.₂O₁.₉ on 4H-SiC", "family": "amorphous insulators on GaN and silicon carbide", "design": {"channel": "4H-SiC", "host": "Si", "guest": "In", "share": 0.2, "nitrogen": 0}, "what": "one cell of amorphous Si₀.₈In₀.₂O₁.₉", "formula": "In8O76Si32", "method": "Quenched from the melt with the learned potential PET-MAD, which also gave the vibrations, and relaxed with its cell in r²SCAN (our DFT code). The gap with vibrations is from one snapshot, so its difference from the gap at rest is noisy. A gap is at Γ. It passes over one filled level for every 20 anions, and up to as many empty ones that are spread over fewer than ten atoms. The optical permittivity is from r²SCAN in VASP.", "check_against_measurements": {"summary": "Barriers for holes were compared with 18 photoemission values from three groups, mostly of simple oxides on GaN. A change of insulator within one group's values was 0.63 eV off, against 1.03 eV for predicting no change, but among the metal oxides alone it was hardly better than predicting no change. Barriers for electrons failed the same check (1.6 eV off, no better than no change), and oxynitrides, the interface's own dipole and the other properties are unchecked.", "properties": {"barrier for holes": {"bar": "missed, with an error in a change of 0.63 eV, where 0.5 was allowed and predicting no change gives 1.03", "least_change_taken_as_resolved": "0.65 eV"}}, "failed": {"barrier for electrons": "an error in a change of 1.63 eV, against a bar of 0.50 and 1.60 for predicting no change"}}, "known_limit": "Against 12 measured cases on GaN and SiC, ten of this method's conduction edges were within about 0.8 eV, as often high as low. MgO's was about 3 eV too low, and that of an oxide of Al and Ti 1.5 eV too high. So a change in the barrier for electrons between insulators was no better than predicting none.", "caveats": ["By our own rule, a cell is partly crystallised if its cations' strongest Bragg peak is over half a perfect crystal's. Glassy ones have 0.15 to 0.4 of it, and some lie between.", "The hybrid's gaps of these glasses can miss those of real films by about 2 eV either way. Silica's is 9.9 eV against a measured 8.9 (Afanas'ev and Stesmans, 2000), and MgO's barriers on GaN are 2.3 eV for holes and 0.1 for electrons, against a measured 1.2 and 2.8 (Supardan and colleagues, 2019)."], "quench_ps": 13.8, "partly_crystallised": false, "density_g_cm3": 3.037, "optical_permittivity_zz": 2.44, "gap_ev": {"r2scan": 2.941, "hse06": 4.067, "dielectric_dependent_pbe0": 6.485, "dielectric_dependent_pbe0_with_vibrations": 6.6}, "cations": {"In": {"anions_around": 4.625, "median_bond_angstrom": 2.122}, "Si": {"anions_around": 4.031, "median_bond_angstrom": 1.623}}, "largest_force_left_ev_angstrom": 0.037, "structure_from_learned_potential": {"lattice_angstrom": [[11.858, 0.0, 0.0], [0.0, 11.858, 0.0], [0.0, 0.0, 11.858]], "sites_fractional": [["O", 0.13, 0.8284, 0.8111], ["In", 0.5158, 0.9839, 0.2395], ["O", 0.5089, 0.5956, 0.8056], ["O", 0.6651, 0.3102, 0.8876], ["Si", 0.2147, 0.4398, 0.8153], ["O", 0.1694, 0.9479, 0.992], ["Si", 0.7414, 0.9348, 0.2035], ["O", 0.9362, 0.1298, 0.6806], ["Si", 0.5297, 0.4664, 0.0773], ["O", 0.636, 0.1369, 0.0199], ["O", 0.3138, 0.9622, 0.8063], ["Si", 0.9102, 0.5797, 0.0329], ["O", 0.2992, 0.0336, 0.1378], ["Si", 0.8724, 0.2156, 0.7676], ["O", 0.8534, 0.1508, 0.8813], ["O", 0.7681, 0.2504, 0.6887], ["Si", 0.0465, 0.798, 0.7073], ["Si", 0.5998, 0.1931, 0.902], ["O", 0.5905, 0.2135, 0.5854], ["Si", 0.1319, 0.5131, 0.1317], ["O", 0.1621, 0.9819, 0.4077], ["O", 0.2981, 0.1552, 0.4697], ["O", 0.3224, 0.7291, 0.197], ["O", 0.7757, 0.5704, 0.7731], ["O", 0.4625, 0.5625, 0.1491], ["Si", 0.0426, 0.0482, 0.685], ["O", 0.3366, 0.7356, 0.7661], ["O", 0.9591, 0.4478, 0.3421], ["Si", 0.0463, 0.9513, 0.3395], ["O", 0.1273, 0.0984, 0.592], ["O", 0.6049, 0.4129, 0.6856], ["Si", 0.0933, 0.4496, 0.3615], ["O", 0.1359, 0.5213, 0.4796], ["O", 0.3389, 0.5681, 0.5785], ["O", 0.6084, 0.2859, 0.3516], ["O", 0.332, 0.2528, 0.0714], ["O", 0.7457, 0.4598, 0.3062], ["Si", 0.7876, 0.749, 0.3718], ["Si", 0.3566, 0.6341, 0.1027], ["O", 0.2719, 0.3275, 0.8691], ["O", 0.1188, 0.1469, 0.0936], ["Si", 0.3624, 0.7649, 0.3237], ["Si", 0.0423, 0.2612, 0.0866], ["O", 0.4462, 0.4186, 0.9773], ["In", 0.5018, 0.5394, 0.6407], ["In", 0.7903, 0.9972, 0.4577], ["Si", 0.6662, 0.401, 0.397], ["O", 0.8755, 0.6408, 0.374], ["O", 0.0129, 0.8205, 0.3636], ["O", 0.6684, 0.0026, 0.5961], ["O", 0.1935, 0.4297, 0.6804], ["In", 0.6471, 0.8227, 0.6391], ["O", 0.3033, 0.3633, 0.5028], ["O", 0.9452, 0.7171, 0.7447], ["Si", 0.589, 0.1002, 0.6624], ["In", 0.0966, 0.6983, 0.4364], ["O", 0.3916, 0.3308, 0.3252], ["O", 0.8961, 0.4602, 0.965], ["O", 0.0869, 0.9605, 0.2066], ["O", 0.8079, 0.8306, 0.2665], ["In", 0.8067, 0.1477, 0.0463], ["Si", 0.3781, 0.3021, 0.9518], ["O", 0.9187, 0.2454, 0.1363], ["Si", 0.385, 0.6435, 0.8499], ["Si", 0.1847, 0.9458, 0.8566], ["O", 0.5474, 0.3595, 0.1613], ["O", 0.2994, 0.5391, 0.8403], ["O", 0.8616, 0.6781, 0.9504], ["O", 0.2544, 0.5446, 0.0859], ["O", 0.9416, 0.0275, 0.3845], ["O", 0.2895, 0.9512, 0.5847], ["O", 0.6404, 0.5186, 0.0245], ["O", 0.0024, 0.9186, 0.655], ["Si", 0.5032, 0.2866, 0.2651], ["Si", 0.385, 0.9615, 0.6883], ["O", 0.2486, 0.1937, 0.2747], ["O", 0.4517, 0.6697, 0.364], ["O", 0.5749, 0.6751, 0.5524], ["O", 0.0925, 0.4719, 0.8647], ["O", 0.135, 0.545, 0.2694], ["Si", 0.1617, 0.0184, 0.1089], ["O", 0.7338, 0.3691, 0.5092], ["Si", 0.8609, 0.529, 0.2903], ["In", 0.3082, 0.7513, 0.5996], ["O", 0.4638, 0.1556, 0.2216], ["Si", 0.9867, 0.3897, 0.8888], ["O", 0.0382, 0.2825, 0.9527], ["Si", 0.8263, 0.6895, 0.8126], ["O", 0.1477, 0.3299, 0.3751], ["O", 0.7738, 0.8202, 0.49], ["O", 0.1237, 0.7352, 0.609], ["O", 0.4552, 0.0732, 0.6659], ["Si", 0.2445, 0.4666, 0.5615], ["O", 0.6683, 0.6859, 0.3481], ["O", 0.57, 0.4964, 0.432], ["Si", 0.2786, 0.2725, 0.3914], ["O", 0.624, 0.8961, 0.1446], ["O", 0.7384, 0.7894, 0.7785], ["O", 0.8592, 0.5696, 0.1609], ["O", 0.6247, 0.1087, 0.7928], ["Si", 0.5676, 0.6344, 0.4195], ["O", 0.9342, 0.3391, 0.7755], ["O", 0.4096, 0.8906, 0.3318], ["In", 0.6621, 0.4779, 0.8596], ["O", 0.6862, 0.0097, 0.3152], ["O", 0.4682, 0.8572, 0.6512], ["Si", 0.3266, 0.1632, 0.1722], ["O", 0.4617, 0.2114, 0.8964], ["O", 0.1031, 0.3792, 0.1342], ["O", 0.2657, 0.7491, 0.423], ["Si", 0.2217, 0.0504, 0.508], ["O", 0.1077, 0.0467, 0.8051], ["O", 0.0443, 0.5925, 0.0642], ["Si", 0.6754, 0.3151, 0.6203], ["O", 0.8306, 0.9999, 0.13], ["O", 0.3864, 0.6876, 0.9803]]}, "structure_after_r2scan": {"lattice_angstrom": [[11.96, 0.072, 0.114], [0.072, 11.848, -0.005], [0.114, -0.005, 11.705]], "sites_fractional": [["O", 0.12, 0.8374, 0.8075], ["In", 0.5293, 0.9824, 0.23], ["O", 0.5128, 0.609, 0.7971], ["O", 0.6562, 0.3124, 0.9033], ["Si", 0.2278, 0.4344, 0.8127], ["O", 0.1567, 0.962, 0.9876], ["Si", 0.7523, 0.9309, 0.2], ["O", 0.9147, 0.1284, 0.6759], ["Si", 0.529, 0.4623, 0.075], ["O", 0.6425, 0.1318, 0.0302], ["O", 0.3024, 0.9712, 0.8038], ["Si", 0.9115, 0.5758, 0.0282], ["O", 0.2937, 0.0333, 0.1333], ["Si", 0.8775, 0.2269, 0.7682], ["O", 0.858, 0.17, 0.8876], ["O", 0.7751, 0.2936, 0.7102], ["Si", 0.0401, 0.8015, 0.7035], ["Si", 0.6041, 0.1898, 0.9125], ["O", 0.6161, 0.2024, 0.5924], ["Si", 0.1275, 0.5194, 0.1335], ["O", 0.1624, 0.9863, 0.4052], ["O", 0.2914, 0.1654, 0.4796], ["O", 0.3221, 0.7276, 0.1981], ["O", 0.778, 0.5665, 0.7672], ["O", 0.4576, 0.5535, 0.1527], ["Si", 0.0262, 0.0511, 0.6772], ["O", 0.3251, 0.7371, 0.7741], ["O", 0.9578, 0.441, 0.3446], ["Si", 0.0467, 0.9505, 0.3423], ["O", 0.1092, 0.1039, 0.5829], ["O", 0.5899, 0.4076, 0.6869], ["Si", 0.0898, 0.4509, 0.3634], ["O", 0.1329, 0.5221, 0.4821], ["O", 0.3315, 0.5749, 0.5771], ["O", 0.6047, 0.2806, 0.352], ["O", 0.3271, 0.252, 0.0738], ["O", 0.7457, 0.4501, 0.3032], ["Si", 0.785, 0.742, 0.3675], ["Si", 0.3556, 0.6292, 0.1056], ["O", 0.2832, 0.3194, 0.8627], ["O", 0.1116, 0.1514, 0.1138], ["Si", 0.3666, 0.7689, 0.322], ["Si", 0.0399, 0.2671, 0.0967], ["O", 0.445, 0.4134, 0.9776], ["In", 0.4905, 0.5364, 0.6382], ["In", 0.791, 0.9874, 0.4607], ["Si", 0.6624, 0.3962, 0.3949], ["O", 0.8704, 0.633, 0.3698], ["O", 0.0142, 0.8205, 0.3705], ["O", 0.6681, 0.9897, 0.6029], ["O", 0.1975, 0.4251, 0.679], ["In", 0.6385, 0.8122, 0.6415], ["O", 0.3094, 0.3731, 0.496], ["O", 0.9425, 0.7178, 0.7427], ["Si", 0.5974, 0.092, 0.6714], ["In", 0.1069, 0.6981, 0.4297], ["O", 0.3918, 0.3295, 0.3171], ["O", 0.9073, 0.458, 0.9552], ["O", 0.0866, 0.9545, 0.207], ["O", 0.8139, 0.8238, 0.2625], ["In", 0.8111, 0.152, 0.0538], ["Si", 0.3815, 0.2956, 0.9537], ["O", 0.914, 0.2576, 0.1422], ["Si", 0.3872, 0.6446, 0.848], ["Si", 0.1723, 0.9558, 0.851], ["O", 0.5535, 0.3541, 0.1569], ["O", 0.3185, 0.5292, 0.8277], ["O", 0.8573, 0.6732, 0.9484], ["O", 0.251, 0.5452, 0.0886], ["O", 0.9407, 0.0262, 0.3883], ["O", 0.2867, 0.9664, 0.5845], ["O", 0.634, 0.5223, 0.0192], ["O", 0.9914, 0.9203, 0.6491], ["Si", 0.5045, 0.2821, 0.2607], ["Si", 0.3804, 0.9699, 0.6873], ["O", 0.2534, 0.1881, 0.2813], ["O", 0.4515, 0.6705, 0.3633], ["O", 0.5721, 0.6699, 0.5509], ["O", 0.11, 0.4691, 0.8721], ["O", 0.1258, 0.5539, 0.2736], ["Si", 0.1567, 0.0224, 0.1114], ["O", 0.7284, 0.3704, 0.5095], ["Si", 0.8595, 0.5195, 0.2887], ["In", 0.3036, 0.7579, 0.6048], ["O", 0.4649, 0.151, 0.217], ["Si", 0.0044, 0.3856, 0.8871], ["O", 0.0492, 0.2814, 0.9605], ["Si", 0.8237, 0.6863, 0.8098], ["O", 0.1519, 0.3344, 0.3728], ["O", 0.7689, 0.8117, 0.4879], ["O", 0.1224, 0.7405, 0.6063], ["O", 0.4632, 0.0741, 0.6766], ["Si", 0.2433, 0.4709, 0.5592], ["O", 0.6659, 0.6831, 0.3414], ["O", 0.5667, 0.4937, 0.4266], ["Si", 0.2806, 0.2764, 0.3911], ["O", 0.6395, 0.8935, 0.1354], ["O", 0.7338, 0.7853, 0.7792], ["O", 0.8593, 0.5566, 0.1565], ["O", 0.6369, 0.1086, 0.8002], ["Si", 0.5662, 0.632, 0.4156], ["O", 0.9679, 0.3301, 0.7689], ["O", 0.4196, 0.8917, 0.3222], ["In", 0.6621, 0.4762, 0.8538], ["O", 0.6918, 0.003, 0.314], ["O", 0.4572, 0.8588, 0.6493], ["Si", 0.3272, 0.1589, 0.1731], ["O", 0.4665, 0.1993, 0.9077], ["O", 0.0979, 0.3862, 0.1429], ["O", 0.2697, 0.7599, 0.4237], ["Si", 0.214, 0.0589, 0.5069], ["O", 0.0928, 0.0533, 0.7965], ["O", 0.0422, 0.5969, 0.062], ["Si", 0.6771, 0.3182, 0.6261], ["O", 0.842, 0.0012, 0.1309], ["O", 0.3879, 0.6806, 0.9817]]}, "run_times": ["r²SCAN and HSE06 on the channel's crystal in our DFT code (8 atoms): 8 s on 16 vCPUs (Intel Xeon).", "melt, quench and vibrations of the glass with PET-MAD, 6 runs (116 atoms): 4,463 to 4,695 s each on 4 vCPUs (AMD EPYC).", "r²SCAN relaxation of the glass in our DFT code, 6 runs (116 atoms): 132 to 743 s each on 16 vCPUs (AMD EPYC, Intel Xeon).", "levels of the glass in our DFT code, once with HSE06 and twice with dielectric-dependent PBE0, 6 runs (116 atoms): 223 to 407 s each on 16 vCPUs (AMD EPYC).", "melt and quench of the insulator on the channel with PET-MAD, 10 runs (296 atoms): 887 to 1,722 s each on 16 vCPUs (AMD EPYC, Intel Xeon).", "r²SCAN relaxation of the stack in our DFT code, 10 runs (392 atoms): 212 to 530 s each on 16 vCPUs (AMD EPYC, Intel Xeon)."]}